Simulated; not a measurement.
{"material": "amorphous Ge₂₄Te₄₈S₂₈", "family": "selector and phase-change alloys", "design": {"base": "Te", "second": "Ge", "second_percent": 24, "third": "S", "third_percent": 28, "fourth": null, "fourth_percent": 0}, "nominal_atomic_percent": {"Ge": 24.0, "S": 28.0, "Te": 48.0}, "method": "A learned potential (a NEP) cooled 6 melts of about 100 atoms (starting temperature 1200 K) at 0.7 K/ps, under 0.3 GPa, and another, PET-MAD, annealed them. r²SCAN+rVV10 then relaxed each glass's atoms and volume at 0 K. The melts were cooled under a load, which was chosen to bring six trial glasses near their measured densities. So fast a quench leaves more disorder than a real glass has, and the composition may really crystallise or unmix. VASP then calculated the cells in r²SCAN+rVV10 at one k-point, without spin. A cell counts as relaxed if no force is over 0.15 eV/Å. A learned potential proposes how the ions follow a strain or a field, and directions in which it slides are pinned. That can leave one cell's modulus a fifth too high. The moduli are Voigt's averages, an upper bound. Neighbours are counted within 0.4 Å of the sum of their covalent radii but not across four-membered rings, and their means are over the atoms. The mean bond length averages each kind of bond's median. The formation energy is from the elements' crystals and molecules, whose runs had their own cutoff and k-meshes, with no correction. The electrons' responses are plain r²SCAN's. The spectrum is of independent electrons on a finer mesh, with the empty bands raised by HSE06's shift. Tauc's line is fitted where α is 100,000 to 400,000 per cm. The index is at 1550 nm, from that spectrum alone. The index leaves out the defects' absorption, below the Tauc gap or under 0.25 eV in r²SCAN. A nearly gapless cell's index can be a fifth from the others'.", "check_against_measurements": {"summary": "Against measurements on chalcogenide films and glasses, this method's mean error, and its root-mean-square error in a change, were: density 3% low and 4% (32 cases, and 1 with no value); Young's modulus 14% low and 20% (32 cases); index 7% high and 11% (18 cases); dielectric constant κ 4% high and 24% (8 cases, and 2 with no value); Tauc gap 22% low and 29% (27 cases). Over amorphous materials of all sorts, they were 1% high and 2% for 50 bond lengths, and 1% high and 13% for 53 coordination numbers. Between like materials the Tauc gap did no better than predicting no change. There were too few cases to judge dielectric constant κ. No formation energy or thermal conductivity was compared.", "properties": {"density": {"bar": "met", "least_change_taken_as_resolved": "10%"}, "Young's modulus": {"bar": "missed, with an error in a change of 20%, against a bar of 13% and 44% for predicting no change", "least_change_taken_as_resolved": "22%"}, "refractive index": {"bar": "missed, with an error in a change of 11%, against a bar of 3.5% and 22% for predicting no change", "least_change_taken_as_resolved": "13%"}, "mean bond length": {"bar": "missed, with an error in a change of 2.7% among films, against a bar of 2% and 22% for predicting no change", "least_change_taken_as_resolved": "4%"}, "mean coordination number": {"bar": "missed, with an error in a change of 13% (15% among films), against a bar of 10% and 69% for predicting no change", "least_change_taken_as_resolved": "17%"}}, "failed": {"Tauc gap, between like materials": "an error in a change of 29%, against a bar of 9% and 24% for predicting no change"}}, "remarks": ["Tauc's line is fitted to the cells' mean r²SCAN spectrum of independent electrons, raised by that much, where α is 100,000 to 400,000 cm⁻¹."], "caution": "Some of these results are doubtful; see the notes after them.", "density_g_per_cm3": {"mean": 4.508, "standard_error": 0.023, "cells": 6}, "youngs_modulus_gpa": {"mean": 18.735, "standard_error": 0.662, "cells": 6}, "refractive_index": {"mean": 3.156, "standard_error": 0.073, "cells": 4}, "static_dielectric_constant": {"mean": 14.424, "standard_error": 0.757, "cells": 4}, "tauc_gap_ev": {"mean": 1.01, "standard_error": 0.054, "cells": 4}, "mean_coordination": {"mean": 2.523, "standard_error": 0.006, "cells": 6}, "mean_bond_length_angstrom": {"mean": 2.496, "standard_error": 0.004, "cells": 6}, "formation_energy_ev_per_atom": {"mean": -0.076, "standard_error": 0.002, "cells": 6}, "reuss_lower_bound_on_youngs_modulus_gpa": 16.917, "neighbours": {"Ge": {"Ge": {"number": 0.125, "median_distance_angstrom": 2.486}, "S": {"number": 2.292, "median_distance_angstrom": 2.246}, "Te": {"number": 1.528, "median_distance_angstrom": 2.618}}, "S": {"Ge": {"number": 1.964, "median_distance_angstrom": 2.246}, "Te": {"number": 0.036, "median_distance_angstrom": 2.447}}, "Te": {"Ge": {"number": 0.764, "median_distance_angstrom": 2.618}, "S": {"number": 0.021, "median_distance_angstrom": 2.447}, "Te": {"number": 1.333, "median_distance_angstrom": 2.79}}}, "spectrum": {"note": "Near and below the gap it includes the defect states that so fast a quench leaves.", "photon_energy_ev": [0.5, 1.0, 1.5, 2.0, 2.5, 3.0, 3.5, 4.0], "epsilon_2": [0.009, 0.402, 2.67, 6.558, 8.856, 9.242, 8.689, 7.56]}, "notes_on_the_results": {"remarks": ["Cell 2's response to a field is kept, but is doubtful. Its gap in r²SCAN is under 0.25 eV on the spectrum's finer mesh, and defect levels often inflate such a cell's ε∞, which here is 9.7.", "Where a cell's gap on that mesh is over 0.25 eV, ε∞ is 8.4, 9.6, 10.4.", "HSE06's highest filled and lowest empty levels at Γ, which may be a defect's, lie 1.22, 0.62, 1.18, 1.01 eV apart in the cells. It puts the six levels on each side of the gap 0.42 eV further apart, on average, than r²SCAN does.", "The cells' own indices are 2.953, 3.184, 3.165, 3.310, and those cells' mean density is 4.495 g/cm³."]}, "run_times": ["melt and quench on a learned NEP in LAMMPS, and an anneal on PET-MAD-S 1.6, 6 runs (100 atoms): 733 to 1,394 s each on 4 vCPUs (AMD EPYC, Intel Xeon).", "r²SCAN+rVV10 relaxation in VASP, 6 runs (100 atoms): 451 to 2,323 s each on 16 vCPUs (AMD EPYC, Intel Xeon).", "r²SCAN response to a field in VASP, 4 runs (100 atoms): 2,116 to 2,829 s each on 16 vCPUs (AMD EPYC, Intel Xeon).", "r²SCAN+rVV10 force constants in VASP, 4 runs (100 atoms): 758 to 984 s each on 16 vCPUs (AMD EPYC, Intel Xeon).", "r²SCAN+rVV10 elastic constants in VASP, 6 runs (100 atoms): 873 to 1,524 s each on 16 vCPUs (AMD EPYC, Intel Xeon).", "HSE06 levels in VASP, 4 runs (100 atoms): 172 to 271 s each on 16 vCPUs (AMD EPYC, Intel Xeon).", "r²SCAN optical spectrum in VASP, 4 runs (100 atoms): 529 to 985 s each on 16 vCPUs (AMD EPYC, Intel Xeon)."]}